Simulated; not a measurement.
{"formula": "C9H6N2O5", "space_group": "P-1", "property": "orbital make-up of the electronic states", "method": {"name": "r²SCAN+rVV10, with Löwdin's projections of the states", "program": "our DFT code", "known_error": "In our tests on 61 crystals, our DFT code and VASP agreed within 0.05 eV on a centre and 1 point on a share nine times in ten, but another choice of orbitals often changes a share by 10 to 60% of itself, and typically moves a centre by 0.1 eV, or by 0.3 for an early metal's d and 0.7 for a metal's p."}, "notes": ["Our DFT code projects the states on free atoms' orbitals, made orthogonal by Löwdin's method, and our own script averages over energy, so counts and shares are approximate.", "A shell's centre is the mean energy of the middle 80% of its filled states, over all its element's atoms, and its marks are the means around their 10% and 90% points. Its count includes its share of the bonds, so a formally empty shell has one too.", "Energies are from the valence-band top, and states are counted down to −12 eV. A shell may have gaps between its marks, so its centre is a mean and needn't be a level. Weight in a distant band can pull a mark far out, and the centre too.", "The shares of the highest filled and the lowest empty state are means over any states that are degenerate with them. Those within 0.3 eV can differ, since a flatter band nearby can outweigh that state.", "The rest of the states lies in shells that aren't named, such as most elements' outer s, or in no orbital, as between the atoms.", "The remaining notes are on the crystal's structure and ground state.", "In a crystal of molecules, the gap in r²SCAN+rVV10 was typically 35 to 45% narrower than by G₀W₀ in our tests."], "caution": "Some of these results are doubtful; see the notes after them.", "values": {"filled_shells": {"C 2p": {"electrons_per_atom": 2.3, "centre_eV": -5.11, "lower_mark_eV": -9.4, "upper_mark_eV": -0.8}, "H 1s": {"electrons_per_atom": 0.6, "centre_eV": -5.76, "lower_mark_eV": -10.1, "upper_mark_eV": -2.2}, "O 2p": {"electrons_per_atom": 4.5, "centre_eV": -3.28, "lower_mark_eV": -6.9, "upper_mark_eV": -0.5}, "N 2p": {"electrons_per_atom": 3.6, "centre_eV": -5.75, "lower_mark_eV": -10.3, "upper_mark_eV": -1.0}}, "shares_within_0.3_eV_of_the_valence_band_top_percent": {"C 2p": 47, "O 2p": 45, "N 2p": 5, "H 1s": 1, "the rest": 3}, "shares_within_0.3_eV_of_the_conduction_band_bottom_percent": {"C 2p": 50, "O 2p": 39, "N 2p": 9, "the rest": 2}, "shares_of_the_highest_filled_state_percent": {"C 2p": 49, "O 2p": 41, "N 2p": 7, "H 1s": 1, "the rest": 2}, "shares_of_the_lowest_empty_state_percent": {"C 2p": 50, "O 2p": 40, "N 2p": 7, "the rest": 2}}, "structure": {"cell": {"a": 5.192, "b": 8.554, "c": 10.281, "alpha": 109.78, "beta": 96.86, "gamma": 92.13}, "sites": [["C", "2i", 0.0214, 0.4223, 0.1824], ["C", "2i", 0.0218, 0.5517, 0.3147], ["C", "2i", 0.1038, 0.8138, 0.0019], ["C", "2i", 0.1076, 0.2718, 0.9736], ["C", "2i", 0.1582, 0.7176, 0.8696], ["C", "2i", 0.2019, 0.4737, 0.606], ["C", "2i", 0.2448, 0.2345, 0.8521], ["C", "2i", 0.2915, 0.0433, 0.6323], ["C", "2i", 0.3622, 0.7419, 0.7912], ["H", "2i", 0.2052, 0.9296, 0.0716], ["H", "2i", 0.2139, 0.9165, 0.5711], ["H", "2i", 0.2467, 0.1277, 0.5752], ["H", "2i", 0.3302, 0.5009, 0.0957], ["H", "2i", 0.5009, 0.0504, 0.6633], ["H", "2i", 0.5121, 0.6288, 0.6073], ["O", "2i", 0.1615, 0.0892, 0.7556], ["O", "2i", 0.176, 0.6741, 0.3666], ["O", "2i", 0.2216, 0.3691, 0.4928], ["O", "2i", 0.4149, 0.3307, 0.8415], ["O", "2i", 0.475, 0.1401, 0.1707], ["N", "2i", 0.1809, 0.414, 0.0858], ["N", "2i", 0.3672, 0.6141, 0.6636]], "relaxed_in": "r²SCAN+rVV10", "starting_structure": "a measured one from the Crystallography Open Database"}, "ground_state": {"method": "r²SCAN+rVV10", "program": "our DFT code", "energy_above_hull_meV_per_atom": 219, "magnetic_order": "none"}, "notes_on_the_results": {"notes": ["What a shell has below the lowest energy that is counted, as in the 2s bands of N, O and F, is left out, so its count can be short. That limit may run through a band here, so the marks and centres of H 1s and N 2p may depend on it.", "The remaining notes are on the crystal's structure and ground state.", "Its volume ends 7% smaller than in the measured structure from which it began. The calculation leaves out thermal and zero-point expansion."]}, "run_times": {"this_property": ["Our DFT code, r²SCAN+rVV10 single point with density of states (44 atoms, 45 k-points, 462-point k-mesh for the density of states): 85 s on 16 vCPUs (AMD EPYC)."]}}